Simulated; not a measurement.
{"formula": "Pt2In3", "space_group": "P-3m1", "property": "electric field gradients and quadrupole couplings", "method": {"name": "r²SCAN", "program": "dft", "known_error": "In our tests on 74 crystals, 83 quadrupole couplings of various elements lay typically 10% from the measured ones, and within 25% four times in five, though small ones can be far off."}, "notes": ["The gradients are for atoms at rest. Vzz is the tensor's principal value of largest size. A coupling is the size of eQVzz/h, for the isotope's tabulated quadrupole moment Q (Stone, IAEA, INDC(NDS)-0833, 2021). A site's number counts its element's sites in the structure's order.", "Spin–orbit coupling is left out, which can move the gradients at and beside Pt and In. In our tests it moved some heavy elements' by next to nothing, and Bi's in Bi₂Se₃ by over half."], "structure": {"cell": {"a": 4.566, "c": 5.569}, "sites": [["Pt", "2d", "1/3", "2/3", 0.1623], ["In", "1a", 0, 0, 0], ["In", "2d", "1/3", "2/3", 0.6504]], "relaxed_in": "r²SCAN", "starting_structure": "a calculated one from the Materials Project"}, "values": {"sites": {"Pt": {"Vzz_1e21_V_per_m2": null}, "In1": {"Vzz_1e21_V_per_m2": 20.5, "asymmetry": 0.0, "Vzz_axis": "along c", "isotope": "115In", "quadrupole_coupling_size_MHz": 382, "highest_NQR_line_MHz": 63.7}, "In2": {"Vzz_1e21_V_per_m2": -11.3, "asymmetry": 0.0, "Vzz_axis": "along c (towards a neighbouring Pt)", "isotope": "115In", "quadrupole_coupling_size_MHz": 211, "highest_NQR_line_MHz": 35.1}}}, "ground_state": {"method": "r²SCAN", "program": "dft", "energy_above_hull_meV_per_atom": 14, "magnetic_order": "none"}, "notes_on_the_results": {"notes": ["In 10²¹ V/m², Vzz comes out as −1.69 (asymmetry 0.00) at Pt. That isn't given as a value, since it's what is left of large parts that cancel, on which our codes have disagreed.", "By Löwdin's projections, In1's p orbital along the axis of Vzz holds 0.51 electrons, and the two across it 0.79 each on average; In2's p orbital along the axis of Vzz holds 0.79 electrons, and the two across it 0.64 each on average. These counts move charge from anions to cations, so they compare only between sites with like neighbours, and to about 0.03 electron. They can explain a change of tens of percent in a gradient, but no smaller one."]}, "run_times": {"this_property": ["r²SCAN single point with electric field gradients (5 atoms, 3,888 k-points): 11 s on 16 vCPUs (AMD EPYC).", "r²SCAN single point with electric field gradients (5 atoms, 2,304 k-points): 29 s on 4 vCPUs (Intel Xeon).", "r²SCAN single point (5 atoms, 972 k-points): 13 s on 4 vCPUs (AMD EPYC).", "Together these used 5.7 vCPU-minutes."]}}